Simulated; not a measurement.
{"film": "amorphous In–Ga–Zn oxide (In:Ga:Zn = 4:2:3)", "defect": "a proton", "series": "Protons in whole cells of amorphous In–Ga–Zn oxides, from film to film", "method": "Plane-wave PAW DFT in our DFT code, at the one k-point (¼, ¼, ¼) and at the film's own fixed lattice. r²SCAN found the structures, with the middle of a smooth cutoff at 330 eV in the searches and then at 540 eV. HSE06, DD-PBE0 and HISS are single points at those structures, at 510 eV. DD-PBE0 has 1/ε∞ = 0.267 of exact exchange, by the film's calculated ε∞, and HISS is a double range-separated hybrid. An even number of electrons was relaxed without spin, and then tested for a lower magnetic state in r²SCAN, but not in the hybrids. \"HSE06, relaxed\" has each structure converged again in HSE06. The search alone was at the k-point (½, ½, ½). A site is named by the metals about its O in the perfect film. The proton was relaxed from three starts on every O, and from more on the lower ones, with no anneal of the film. The hydride was relaxed in holes throughout the cell, and again about the lowest. A minimum or a hop wasn't kept if its atoms that move over 0.5 Å are 20 or more, and form a chain across the cell, and so join their own images. A glass can relax for good when it's disturbed. So at low or limiting minima the defect was undone and the film relaxed, and any gain of over 0.05 eV was added back there, and at each minimum that is nearer to that film than to the first. That test can miss a gain, so a low site may still owe some of its depth to one. It can also find a gain that a form hadn't taken, which puts that form too high. At −1, H was also searched throughout the cell as a hydroxyl beside two electrons that metals trap, mostly by drawing two metals together as the O between them made way. That search was at (¼, ¼, ¼), and passed over any form whose undoing left the glass itself lower. Each such form has its own correction for images. It had no hops, so how fast it arises is unknown. Hops between those minima were then tried in rounds, the likeliest to carry the flow first, by nudged elastic bands or from guessed saddles, and each saddle was converged and relaxed down both sides. It gets the lesser of their gains, and lies no lower than either. A converged elastic band also joins its own ends, at its top, and a low one that failed to was run longer, with twice the images. A band can step over a narrow saddle or a gain, or pass through a minimum or a hop that spans the cell, and so may join its ends too low. The search paired only minima whose O lie within 3.5 Å in the perfect film, and tried at most two hops between two O. But the film can shift two O together, so a last stage also allowed pairs whose O lie further apart, and any hop that was guessed to be low. It tried those that were likely to lower the way across, in up to six rounds. The long-range barrier is the top of the lowest way that was found from a site to its own periodic image, over the cell's lowest site, without the zero-point energy. The diffusivity D is that of one defect in equilibrium on the whole periodic network, as the mean of three axes. The search aims at the lowest way in any direction, so D is often that of one channel, which repeats from cell to cell. Rates are from harmonic transition-state theory with quantum modes and no thermal expansion, times Skodje and Truhlar's tunnelling factor for a parabolic barrier. A prefactor is one saddle's rate divided by exp(−barrier/kT), so it includes the zero-point energy, which the barrier leaves out. Every method's rate has r²SCAN's prefactor, in which any other mode within 15 cm⁻¹ of zero counts as 15. The modes are the whole cell's, at the search's settings. A site's share of the time includes its vibrations' free energy, and a rate from the lowest site counts only for that site's share. Only the sites and saddles that matter most were converged at 540 eV, and have their own hybrids and modes. The rest keep the search's energies, moved as those moved on average, though a hybrid can reorder them by a few tenths of an eV. A linear fit of ours, of the hybrids' energies to interatomic distances, then picked any further minima of charge +1 that a hybrid might put under the lowest, and up to three of those were converged too. One was passed over if it lay in another relaxed film, or if its own or a neighbour's undoing showed a gain in r²SCAN, or by that fit one of over half its depth in a hybrid. No value is the fit's. It also picked saddles to converge, where their assumed heights made a hybrid's way across seem too low or too high. A step's free energy is never taken as lower than that of either end. Where unconverged minima more than halved D in that way, the weightiest were converged too. A missed hop would make D too low, and a missed deeper site too high. A real film also has rarer and deeper sites than one cell, and other defects that trap, so fewer defects should move more slowly there. A formation energy has the Fermi level at the same method's conduction edge, with the atoms at rest, counts O from ½O₂ and H from ½H₂, and has Kumagai and Oba's correction for a charge's images, as the mean over the cell's converged structures at that charge. The level is the Fermi level at which the lowest forms that were found at the two charges tie, wherever they lie in the cell. It's counted from that edge, so one in the gap is negative. D at the edge is for the Fermi level at the conduction edge, if the proton freely becomes the cell's lowest hydride or, where that was searched, its lowest hydroxyl beside two trapped electrons, which are assumed not to move. It counts H's own three modes in each. A hydride can in fact hop, which may raise it by several decades where the (+1/−1) level is in the gap, while a lower form at −1 would lower it. In, Ga and Zn count as bonded to O within 2.65, 2.35 and 2.5 Å, and to H within 2.45, 2.2 and 2.25. A bond to O is broken or made if it passes that by 0.15 Å on both sides.", "film's_making": "The film is modelled by 6 cubic, periodic and stoichiometric cells of 168 atoms, with no surface and no hydrogen of their own. A learned potential cooled each from a melt, at 10 K/ps from 1,900 to 700 K, at no pressure. 2 more of this film's cells were dropped for beginning to crystallise. r²SCAN relaxed the cells to zero pressure, though a cube keeps a shear stress of about 1 GPa, and aged them: it put a vacancy (neutral, and +2) or a proton at each O, or a hydride beside each metal atom, relaxed, undid that and relaxed again, and kept any form that was over 0.04 eV lower with no O–O or metal–metal bond. A wider search can still find lower ones. A sputtered or ALD film isn't made so, and its structure may differ.", "known_errors": "In six cells of different compositions, r²SCAN's search went on with more starts at every O and about 70% more hops, but within its limits on which minima it pairs. That moved the barrier by at most 0.04 eV (3%), and D at 300 °C by at most 0.4 of a decade. An anneal by a learned potential, of 32 ps at up to 900 K, then led to a deeper site in two, by 0.12 and 0.18 eV (9 and 15% of the barrier, and about a decade in D), or in all six, by up to 0.5, if changes that span the cell count. In 14 cells the lowest site and the two weightiest saddles were converged again in a cell eight times as large, in r²SCAN at the lower cutoff and with no new search. The heights of 27 saddles moved by 0.12 eV (root mean square; 9% of the mean barrier), and by up to 0.3, while 1 didn't converge. None of those cells was of lowered density. Some of a site's depth in a hybrid may be a gain of the film's that r²SCAN lacks. The remaining tests were of single hops in such films. At the full cutoff and with opposite finite differences, 12 hops' r²SCAN prefactors moved by 0.08 of a decade (root mean square; 20%), but the harmonic approximation itself wasn't tested. At the same structures, 31 r²SCAN barriers differed in VASP by 0.05 eV (root mean square; 6%). Against the RPA at the same structures, 36 barriers of defects with H were on average 12% lower in r²SCAN, and 7 to 8% in HSE06 and DD-PBE0, while HISS's scattered by 12%. For 24 of bare vacancies, the root mean square difference was 5% in HSE06 and DD-PBE0, 10% in r²SCAN and 14% in HISS.", "lab_check": "For H⁺ in crystalline In₂O₃, HSE06's diffusivity at 450 °C was 6 times the measured one, within our bar of 30 times, but its activation energy was 44% (0.21 eV) too high, which misses our bar of 25%. In amorphous InGaZnO₄, HSE06's diffusivity (a geometric mean of eight cells) was off from four measured ones by a factor of 12 (from the logarithms' root mean square), within the bar of 30, being about 12 times too low at 100 °C and 19 times too high at 400. Its activation energy was 54% (0.44 eV) over the slope through those four, which misses the bar of 25%, and the other methods' were 46 to 68% over. The search was widened after the first comparison, in which HSE06 had a factor of 14 and 61%. The four are from one study, by way of a later paper's figure, of films rich in H whose ratio we took to be 1:1:1, and don't lie on one line: deuterium's slope up to 200 °C is 0.89 eV, and H's from 300 °C is 1.29. In crystalline ZnO, where we set no bar as measured slopes disagree, HSE06's diffusivity at 300 °C was about 85 times two measured ones, which traps may lower. Models of films' anneals and transistors' drift that were built on like calculations have missed their tests against measurements.", "cell": {"name": "cell 3", "atoms": "In32 Ga16 Zn24 O96", "side_Å": 13.0, "film's_density_g/cm³": 6.04, "defects_per_cm³": "5e+20"}, "search": "432 relaxations and 370 tried hops (10 of them in the last stage) gave 374 minima and 279 saddles that were kept. Of those, 5 sites and 18 tops were converged at 540 eV and kept, which in r²SCAN at 300 °C have 97% of the defect's time and 72% of the resistance. The main ones are given.", "lowest_sites": [{"site": "O 101 (In2Zn2)", "hydrogen": [{"nearest_O_Å": 0.972, "next_O_Å": 2.02, "between_those_O_Å": 2.83, "nearest_O's_metals": "Zn at 2.14 Å (4 O), In at 2.16 Å (6 O), In at 2.34 Å (7 O)", "Bader_charge_e": 0.6}], "film's_change": {"furthest_move": "Zn by 1.35 Å", "move_over_0.5_Å": "1 Zn", "bonds_broken": "1 Zn–O", "bonds_made": "2 Zn–O"}, "over_the_lowest_eV": {"r²SCAN": 0.0, "HSE06": 0.0, "DD-PBE0": 0.0, "HISS": 0.0, "HSE06, relaxed": 0.0}, "share_of_the_defect's_time_in_r²SCAN": {"100 °C": "96%", "400 °C": "81%"}}, {"site": "O 140 (In2GaZn)", "hydrogen": [{"nearest_O_Å": 1.036, "next_O_Å": 1.48, "between_those_O_Å": 2.51, "nearest_O's_metals": "Ga at 1.95 Å (4 O), In at 2.21 Å (6 O), In at 2.23 Å (6 O)", "Bader_charge_e": 0.64}], "film's_change": {"furthest_move": "Zn by 1.40 Å", "move_over_0.5_Å": "2 Zn and 1 O", "bonds_broken": "1 In–O and 1 Zn–O", "bonds_made": "2 Zn–O"}, "over_the_lowest_eV": {"r²SCAN": 0.06, "HSE06": 0.08, "DD-PBE0": 0.1, "HISS": 0.14, "HSE06, relaxed": 0.08}, "share_of_the_defect's_time_in_r²SCAN": {"100 °C": "3%", "400 °C": "4%"}}], "lowest_way_across_in_r²SCAN": {"steps": 31, "sites": "O 86 (In2GaZn), O 155 (In2Zn), O 161 (In2Zn), O 98 (InGaZn), O 90 (InZn2), O 72 (GaZn2), O 82 (InGaZn), O 115 (GaZn2), O 73 (InZn3), O 113 (InGaZn), O 140 (In2GaZn), O 118 (In2Zn), O 128 (In4), O 129 (In4), O 86 (In2GaZn)"}, "limiting_steps": [{"step": "the proton turns on its O", "top": "a saddle", "sites": ["In2Ga2"], "H_moves_Å": 2.36, "film's_change": {"furthest_move": "O by 0.90 Å", "move_over_0.5_Å": "1 O", "bonds_broken": "1 In–O and 1 Zn–O", "bonds_made": "1 Ga–O"}, "hydrogen": [{"nearest_O_Å": 0.97, "next_O_Å": 2.12, "between_those_O_Å": 3.05, "nearest_O's_metals": "Ga at 1.91 Å (4 O), In at 2.20 Å (6 O)", "Bader_charge_e": 0.56}], "atoms_within_3.5_Å_of_the_moving_H_xyz": "H 0.00 0.00 0.00; O -0.13 0.84 -0.46; O -0.27 -2.00 0.65; Ga -1.82 -1.16 -0.02; Ga 1.49 1.58 0.23; O 1.40 0.62 1.78; O -2.20 -0.25 1.56; In -0.61 0.67 -2.60; In 1.38 -1.52 1.93; O -2.19 -0.63 -1.73; O 2.79 1.02 -0.89; O 0.89 -0.76 -2.90; O 2.68 -1.67 0.20; In 2.71 -0.88 -1.79", "imaginary_wavenumber_cm⁻¹": 246, "over_the_lowest_site_eV": {"r²SCAN": 1.27, "HSE06": 1.37, "DD-PBE0": 1.39, "HISS": 1.5, "HSE06, relaxed": 1.37}, "prefactor_from_r²SCAN's_lowest_site_THz": {"100 °C": 18.0, "200 °C": 16.0, "300 °C": 16.0, "400 °C": 15.0}, "share_of_the_network's_resistance_in_r²SCAN": {"100 °C": "19%", "400 °C": "7%"}}, {"step": "the proton moves to another O", "top": "a saddle", "sites": ["In3Ga", "In2Ga"], "H_moves_Å": 2.31, "film's_change": {"furthest_move": "O by 0.52 Å", "move_over_0.5_Å": "1 O"}, "hydrogen": [{"nearest_O_Å": 1.184, "next_O_Å": 1.28, "between_those_O_Å": 2.42, "nearest_O's_metals": "Ga at 1.88 Å (4 O), In at 2.23 Å (6 O), In at 2.28 Å (6 O)", "Bader_charge_e": 0.6}], "atoms_within_3.5_Å_of_the_moving_H_xyz": "H 0.00 0.00 0.00; O 0.36 -1.00 -0.52; O -0.74 0.77 0.71; In -1.03 -1.46 1.21; Ga -1.06 1.86 -0.75; O 0.18 1.39 -1.97; Ga 1.96 -1.44 0.38; O 0.98 -1.28 2.05; In 0.34 -0.55 -2.70; O -2.66 -1.61 -0.08; O 3.30 -0.25 0.21; O -2.74 1.37 -1.38", "imaginary_wavenumber_cm⁻¹": 912, "over_the_lowest_site_eV": {"r²SCAN": 1.43, "HSE06": 1.44, "DD-PBE0": 1.46, "HISS": 1.51, "HSE06, relaxed": 1.43}, "prefactor_from_r²SCAN's_lowest_site_THz": {"100 °C": 1600.0, "200 °C": 680.0, "300 °C": 400.0, "400 °C": 280.0}, "share_of_the_network's_resistance_in_r²SCAN": {"100 °C": "18%", "400 °C": "14%"}, "sets_the_barrier_in": ["DD-PBE0", "HISS"]}, {"step": "the proton turns on its O", "top": "a saddle", "sites": ["InZn3"], "H_moves_Å": 1.17, "film's_change": {"furthest_move": "O by 1.03 Å", "move_over_0.5_Å": "7 O and 1 In", "bonds_broken": "1 In–O, 1 Ga–O and 3 Zn–O", "bonds_made": "3 In–O"}, "hydrogen": [{"nearest_O_Å": 0.972, "next_O_Å": 2.42, "between_those_O_Å": 3.36, "nearest_O's_metals": "Zn at 1.95 Å (4 O), Zn at 2.14 Å (4 O), In at 2.18 Å (5 O)", "Bader_charge_e": 0.59}], "atoms_within_3.5_Å_of_the_moving_H_xyz": "H 0.00 0.00 0.00; O 0.14 0.91 0.31; Zn 1.19 1.79 -1.07; O -0.25 -2.41 -0.03; Zn -1.71 -1.55 -0.83; Zn 0.92 0.53 2.26; In -1.74 1.77 1.01; O -1.71 -0.12 -2.19; O -2.82 0.00 0.33; O -0.29 -0.80 2.81; O 2.63 -0.04 1.59; Zn 0.12 -2.50 1.92; O 2.08 0.62 -2.38", "imaginary_wavenumber_cm⁻¹": 50, "over_the_lowest_site_eV": {"r²SCAN": 1.24, "HSE06": 1.29, "DD-PBE0": 1.3, "HISS": 1.37, "HSE06, relaxed": 1.28}, "prefactor_from_r²SCAN's_lowest_site_THz": {"100 °C": 22.0, "200 °C": 23.0, "300 °C": 24.0, "400 °C": 24.0}, "share_of_the_network's_resistance_in_r²SCAN": {"100 °C": "15%", "400 °C": "6%"}}, {"step": "the proton moves to another O", "top": "a saddle", "sites": ["In4", "In2GaZn"], "H_moves_Å": 1.75, "film's_change": {"furthest_move": "O by 0.42 Å", "bonds_made": "1 In–O"}, "hydrogen": [{"nearest_O_Å": 1.079, "next_O_Å": 1.44, "between_those_O_Å": 2.46, "nearest_O's_metals": "Ga at 1.92 Å (5 O), In at 2.18 Å (5 O), In at 2.34 Å (6 O)", "Bader_charge_e": 0.62}], "atoms_within_3.5_Å_of_the_moving_H_xyz": "H 0.00 0.00 0.00; O -0.52 0.05 0.94; O 0.61 -0.68 -1.12; In 1.59 -0.89 1.30; In -2.35 0.71 -0.04; O -1.11 1.77 -1.35; In -0.58 -2.43 -0.79; In -0.54 0.28 -2.68; O -2.29 -1.11 -1.07; Ga -0.59 0.89 2.67; O 0.39 -2.68 1.12; O 2.50 1.69 0.51; O 1.22 0.39 2.91; O 3.32 -0.89 0.00; O -2.50 1.56 1.87", "imaginary_wavenumber_cm⁻¹": 264, "over_the_lowest_site_eV": {"r²SCAN": 1.36, "HSE06": 1.31, "DD-PBE0": 1.33, "HISS": 1.36, "HSE06, relaxed": 1.3}, "prefactor_from_r²SCAN's_lowest_site_THz": {"100 °C": 220.0, "200 °C": 140.0, "300 °C": 100.0, "400 °C": 81.0}, "share_of_the_network's_resistance_in_r²SCAN": {"100 °C": "3%", "400 °C": "3%"}, "sets_the_barrier_in": ["r²SCAN"]}, {"step": "the proton moves to another O", "top": "a saddle", "sites": ["In2Ga2", "In2Zn"], "H_moves_Å": 1.83, "film's_change": {"furthest_move": "Ga by 0.81 Å", "move_over_0.5_Å": "1 Ga, 3 O and 3 Zn", "bonds_broken": "2 In–O, 1 Ga–O and 1 Zn–O", "bonds_made": "1 Ga–O and 2 Zn–O"}, "hydrogen": [{"nearest_O_Å": 1.186, "next_O_Å": 1.29, "between_those_O_Å": 2.46, "nearest_O's_metals": "Ga at 1.93 Å (4 O), Ga at 1.96 Å (4 O), In at 2.38 Å (6 O)", "Bader_charge_e": 0.61}], "atoms_within_3.5_Å_of_the_moving_H_xyz": "H 0.00 0.00 0.00; O 0.01 -0.47 -1.09; O 0.14 0.67 1.09; Ga 1.96 -0.30 -1.06; Zn -1.60 1.57 1.11; O 2.23 -1.13 0.51; O 1.71 1.58 -1.11; Ga -0.79 -2.23 -1.21; In -0.35 1.57 -2.25; In 1.30 -0.44 2.42; O -2.08 1.76 -0.86; O -2.05 -2.11 0.12; In 1.38 2.59 0.74", "imaginary_wavenumber_cm⁻¹": 811, "over_the_lowest_site_eV": {"r²SCAN": 1.37, "HSE06": 1.44, "DD-PBE0": 1.47, "HISS": 1.66, "HSE06, relaxed": 1.42}, "prefactor_from_r²SCAN's_lowest_site_THz": {"100 °C": 2800.0, "200 °C": 1100.0, "300 °C": 600.0, "400 °C": 410.0}, "share_of_the_network's_resistance_in_r²SCAN": {"100 °C": "1%", "400 °C": "1%"}, "sets_the_barrier_in": ["HSE06", "HSE06, relaxed"]}], "long-range_barrier_eV": {"r²SCAN": 1.36, "HSE06": 1.44, "DD-PBE0": 1.46, "HISS": 1.51, "HSE06, relaxed": 1.42}, "its_range_across_methods": {"eV": 0.15, "percent_of_their_mean": 11}, "that_barrier_plus_the_lowest_site's_formation_energy_eV": {"r²SCAN": -0.15, "HSE06": 0.1, "DD-PBE0": 0.47, "HISS": 0.49, "HSE06, relaxed": 0.12}, "level_(+1/−1)_between_the_lowest_forms,_with_H⁻_alone_at_−1,_from_the_conduction_edge_eV": {"r²SCAN": 0.78, "HSE06": 0.62, "DD-PBE0": 0.25, "HISS": 0.24, "HSE06, relaxed": 0.58}, "that_level_with_the_lower_of_H⁻_and_a_hydroxyl_beside_two_trapped_electrons_eV": {"r²SCAN": 0.54, "HSE06": 0.33, "DD-PBE0": -0.03, "HISS": 0.02, "HSE06, relaxed": 0.3}, "methods_agree_on_that_one's_sign": false, "diffusivity": {"100 °C": {"log10_of_D_in_cm²/s": {"r²SCAN": -17.9, "HSE06": -18.5, "DD-PBE0": -18.8, "HISS": -19.9, "HSE06, relaxed": -18.4}, "range_in_decades": 2.0, "log10_of_D_at_the_edge": {"r²SCAN": -17.9, "HSE06": -18.5, "DD-PBE0": -19.5, "HISS": -20.0, "HSE06, relaxed": -18.4}, "proton's_over_deuteron's_in_r²SCAN": 2.3}, "200 °C": {"log10_of_D_in_cm²/s": {"r²SCAN": -14.3, "HSE06": -14.8, "DD-PBE0": -15.0, "HISS": -15.9, "HSE06, relaxed": -14.7}, "range_in_decades": 1.6, "log10_of_D_at_the_edge": {"r²SCAN": -14.3, "HSE06": -14.8, "DD-PBE0": -15.6, "HISS": -16.0, "HSE06, relaxed": -14.7}, "proton's_over_deuteron's_in_r²SCAN": 2.0}, "300 °C": {"log10_of_D_in_cm²/s": {"r²SCAN": -12.0, "HSE06": -12.3, "DD-PBE0": -12.5, "HISS": -13.3, "HSE06, relaxed": -12.3}, "range_in_decades": 1.3, "log10_of_D_at_the_edge": {"r²SCAN": -12.0, "HSE06": -12.3, "HSE06, relaxed": -12.3}, "proton's_over_deuteron's_in_r²SCAN": 1.8}, "400 °C": {"log10_of_D_in_cm²/s": {"r²SCAN": -10.4, "HSE06": -10.7, "DD-PBE0": -10.8, "HISS": -11.5, "HSE06, relaxed": -10.6}, "range_in_decades": 1.1, "log10_of_D_at_the_edge": {"r²SCAN": -10.4, "HSE06": -10.7, "DD-PBE0": -11.3, "HISS": -11.6, "HSE06, relaxed": -10.6}, "proton's_over_deuteron's_in_r²SCAN": 1.7}}, "Arrhenius_fit_of_D": {"activation_energy_eV": {"r²SCAN": 1.25, "HSE06": 1.31, "DD-PBE0": 1.33, "HISS": 1.41, "HSE06, relaxed": 1.3}, "log10_of_D0_in_cm²/s": {"r²SCAN": -1.0, "HSE06": -0.9, "DD-PBE0": -0.8, "HISS": -0.9, "HSE06, relaxed": -0.9}}, "notes": ["The defect was undone at 64 minima of charge +1, and gains of up to 0.51 eV were added back at 11 of all 374. Without that, r²SCAN's barrier in the search would be 1.61 eV and not 1.36.", "At 2 of these sites and saddles the modes failed, or didn't suit a minimum or a saddle, so the others' stand in."], "run_times": ["rough r²SCAN relaxations of a search, in our DFT code, 57 runs (168 atoms): 41 to 219 s each on 4 vCPUs (AMD EPYC, Intel Xeon).", "rough r²SCAN searches for saddles, from guesses or nudged elastic bands, with their descents, in our DFT code, 120 runs (169 atoms): 579 to 5,206 s each on 4 vCPUs (AMD EPYC, Intel Xeon).", "rough r²SCAN searches for saddles, from guesses or nudged elastic bands, with their descents, in our DFT code, 10 runs (169 atoms): 180 to 651 s each on 8 vCPUs (AMD EPYC, Intel Xeon).", "rough r²SCAN nudged elastic bands with twice the images, and their saddles and descents, in our DFT code, 2 runs (169 atoms): 1,579 to 1,755 s each on 8 vCPUs (Intel Xeon).", "rough r²SCAN relaxations of a search, in our DFT code, 13 runs (168 atoms): 23 to 176 s each on 8 vCPUs (AMD EPYC, Intel Xeon).", "r²SCAN relaxation and single point, in our DFT code, 5 runs (169 atoms): 17 to 19 s each on one H200.", "single points in HSE06, DD-PBE0, HISS, with the search for lower states, in our DFT code, 17 runs (169 atoms): 38 to 56 s each on one H200.", "HSE06 relaxation and single point, in our DFT code, 5 runs (169 atoms): 20 to 31 s each on one H200.", "the whole cell's rough r²SCAN force constants, by finite differences, in our DFT code, 17 runs (169 atoms): 123 to 169 s each on one H200.", "r²SCAN saddle search and single point, in our DFT code, 12 runs (169 atoms): 13 to 28 s each on one H200.", "HSE06 saddle search and single point, in our DFT code, 12 runs (169 atoms): 32 to 63 s each on one H200.", "the molecule H₂ in each method, in our DFT code (2 atoms): 179 s on 8 vCPUs (AMD EPYC).", "r²SCAN saddle search and single point, in our DFT code, 6 runs (169 atoms): 248 to 1,094 s each on 8 vCPUs (AMD EPYC, Intel Xeon).", "single points in HSE06, DD-PBE0, HISS, with the search for lower states, in our DFT code, 6 runs (169 atoms): 40 to 69 s each on one H100.", "HSE06 saddle search and single point, in our DFT code, 6 runs (169 atoms): 30 to 45 s each on one H100.", "the whole cell's rough r²SCAN force constants, by finite differences, in our DFT code, 6 runs (169 atoms): 132 to 165 s each on one H100."]}